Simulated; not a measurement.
{"formula": "BiScTeO6", "space_group": "P-31c", "property": "effective masses", "method": {"name": "r²SCAN without spin–orbit coupling or phonons, as the bare bands' conductivity masses, averaged over each edge's carriers at 300 K", "program": "The DFT code and BoltzTraP2 26.3.1", "known_error": "Without spin–orbit coupling, masses in compounds of Tl, Pb, Bi, Po or At can be far off, and in our tests on two lead chalcogenides were about four times the measured ones or more."}, "notes": ["A carrier's mass is the harmonic mean over directions.", "The distance to the next band is the least at one k-point, among the states within 0.1 eV of the edge.", "Spin–orbit coupling on its heavy atoms can change the masses markedly.", "The remaining notes are on the crystal's structure and ground state.", "With spin–orbit coupling a gap in r²SCAN is usually too narrow, so it needn't be nearer the real one than the gap without."], "structure": {"cell": {"a": 5.357, "c": 9.79}, "sites": [["Bi", "2b", 0, 0, 0], ["Sc", "2c", "1/3", "2/3", 0.25], ["Te", "2d", "2/3", "1/3", 0.25], ["O", "12i", 0.0244, 0.3778, 0.6401]], "relaxed_in": "r²SCAN", "starting_structure": "a calculated one from the Alexandria database"}, "values": {"electron_mass_mₑ": 0.57, "electron_masses_by_direction_mₑ": {"in the ab plane": 0.51, "along c": 0.74}, "electron_density_of_states_mass_mₑ": 0.56, "effective_density_of_conduction_states_at_300_K_per_cm3": 1e+19, "conduction_bottom_at": "Γ", "distance_to_the_next_conduction_band_eV": 0.85, "hole_mass_mₑ": 0.65, "hole_masses_by_direction_mₑ": {"in the ab plane": 0.73, "along c": 0.54}, "hole_density_of_states_mass_mₑ": 0.63, "effective_density_of_valence_states_at_300_K_per_cm3": 1.3e+19, "valence_top_at": "Γ", "distance_to_the_next_valence_band_eV": 1.02}, "ground_state": {"method": "r²SCAN", "program": "dft", "energy_above_hull_meV_per_atom": 24, "magnetic_order": "none"}, "notes_on_the_results": {"notes": ["The remaining notes are on the crystal's structure and ground state.", "Without spin–orbit coupling, a wide gap in r²SCAN of an oxide of Bi is typically within about 10% of the measured edge of absorption."]}, "run_times": {"this_property": ["r²SCAN single point with band energies, 2 runs (18 atoms, 48 k-points): 14 s (bands at 40 k-points) and 18 s (bands at 41 k-points) on 4 vCPUs (AMD EPYC).", "r²SCAN single point with band energies, 3 runs (18 atoms, 48 k-points): from 8 s (bands at 85 k-points) to 19 s (bands at 320 k-points) on 16 vCPUs (AMD EPYC), summing to 45 s.", "BoltzTraP2, band interpolation and Boltzmann transport (18 atoms, 3 bands, 142 irreducible k-points): 5 s on 4 vCPUs (Intel Xeon).", "Together these used 14 vCPU-minutes."]}}